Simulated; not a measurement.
{"formula": "Y4C2Bi", "space_group": "Cmcm", "property": "plasma frequency and Fermi velocity", "method": {"name": "r²SCAN", "program": "The DFT code and BoltzTraP2 26.3.1", "known_error": "In our tests on 28 metals, its plasma frequencies missed the measured ones by 13% in the median and were mostly too high, most of all in the magnets Fe and FeSn, at 1.7 and 2.6 times the measured."}, "notes": ["BoltzTraP2 interpolated the bands from 1122 irreducible k-points. The sums over the Fermi surface are at 300 K, without spin–orbit coupling. The plasma frequency is Drude's, unscreened. All electrons are taken to have one mean free path λ, which isn't calculated. Correlations that make electrons heavier are left out.", "These are the figures of the magnetic order that is given, and can change much with that order."], "caution": "Some of these results are doubtful; see the notes after them.", "values": {"plasma_frequency_eV": 1.39, "rms_fermi_velocity_1e5_m_per_s": 2.94, "resistivity_times_mean_free_path_1e-16_ohm_m2": 91.6, "lowest_plasma_frequency_eV": 0.6, "highest_plasma_frequency_eV": 2.25, "resistivity_times_mean_free_path_along_best_axis_1e-16_ohm_m2": 40.5, "resistivity_times_mean_free_path_along_worst_axis_1e-16_ohm_m2": 276}, "structure": {"cell": {"a": 3.85, "b": 12.421, "c": 12.932}, "sites": [["Y", "4a", 0, 0, 0], ["Y", "4c", 0, 0.4162, 0.25], ["Y", "8f", 0, 0.2597, 0.6014], ["C", "8f", 0, 0.3633, 0.0582], ["Bi", "4c", 0, 0.1102, 0.25]], "relaxed_in": "r²SCAN", "starting_structure": "a calculated one from the Alexandria database"}, "ground_state": {"method": "r²SCAN", "program": "dft", "energy_above_hull_meV_per_atom": 4, "magnetic_order": "antiferromagnetic"}, "notes_on_the_results": {"notes": ["The plasma frequency is 2.25 eV along a, 0.64 along b and 0.60 along c, with a root mean square of 1.39. On their own k-mesh, these sums have 0.19 states per eV and atom at the Fermi level.", "The resistivity times λ is 40.5 × 10⁻¹⁶ Ω m² along a, 227 along c and 276 along b, with a harmonic mean of 91.6.", "Its free electrons move almost only along one direction. Such a metal often opens a gap by a Peierls distortion, which needs a larger cell or less symmetry than the relaxation allows.", "In this method it has few carriers, whose number rests on a slight overlap of the bands, so these figures are only rough.", "The remaining notes are on the crystal's structure and ground state.", "Each spin is spread over several atoms or lies between them. The spin density's absolute value adds up to 0.84 μB per formula unit, and the moments within atomic spheres, without their signs, to 0.17. The state that counts as parallel spins has a net moment of 1.04 μB per formula unit. DFT often gives a metal weak moments that the real one lacks, so this one's may not be real."]}, "run_times": {"this_property": ["r²SCAN single point with band energies, 11 runs (28 atoms, 162 k-points, spin-polarised): from 74 s (bands at 32 k-points) to 10 min (bands at 320 k-points) on 16 vCPUs (Intel Xeon), summing to 49 min.", "BoltzTraP2, band interpolation and Boltzmann transport, 5 runs (28 atoms, 22 bands): from 4 s (32 irreducible k-points) to 16 s (1,122 irreducible k-points) on 4 vCPUs, summing to 40 s.", "Together these used 13 vCPU-hours."]}}